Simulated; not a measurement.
{"formula": "Li5TcO5", "space_group": "C2/m", "property": "Bader charges", "method": {"name": "r²SCAN, with Bader's analysis of the density", "program": "our DFT code", "known_error": "In our tests on over 100 crystals, our DFT code's and VASP's mean charges of an element differed by 0.01 e in the median, and by about 0.3 e at most, in perchlorates, where our DFT code's match a calculation with all the electrons."}, "notes": ["Sites are numbered by element in the order of the structure's list, and are given only where an element's atoms differ by 0.05 e or more.", "A Bader charge is not an oxidation state: in a salt it's usually smaller, and in an alloy it also counts how the atoms share the space.", "Our own script averages the atoms' charges, and gives any maximum of the density on a bond between two like atoms of a non-metal or metalloid to those atoms.", "The remaining notes are on the crystal's structure and ground state.", "r²SCAN can choose the wrong magnetic order, or give one to a crystal that really has none."], "caution": "The crystal's structure or ground state is in some doubt; see the notes after the results.", "structure": {"cell": {"a": 9.515, "b": 3.958, "c": 5.7, "beta": 108.63}, "sites": [["Li", "2a", 0, 0, 0], ["Li", "4i", 0.2944, 0, 0.1618], ["Li", "4i", 0.3129, 0, 0.6367], ["Tc", "2c", 0, 0, 0.5], ["O", "2d", 0, 0.5, 0.5], ["O", "4i", 0.1465, 0, 0.3269], ["O", "4i", 0.1557, 0, 0.8178]], "relaxed_in": "r²SCAN", "starting_structure": "a calculated one from the Alexandria database"}, "values": {"mean_charges_e": {"Li": 0.89, "Tc": 2.34, "O": -1.36}, "charges_of_unlike_sites_e": {"O1": -1.27, "O2": -1.4, "O3": -1.37}, "mean_basin_volumes_Å3": {"Li": 3.1, "Tc": 9.5, "O": 15.4}}, "ground_state": {"method": "r²SCAN", "program": "our DFT code", "energy_above_hull_meV_per_atom": 13, "magnetic_order": "antiferromagnetic"}, "notes_on_the_results": {"notes": ["The remaining notes are on the crystal's structure and ground state.", "Against the structure on which the magnetic orders were first compared, the lowest one's relaxation strains the crystal by up to 2.2% and shifts atoms by up to 0.07 Å.", "Without a U, the gap in r²SCAN of a compound with moments on an open d shell can be several times too narrow."]}, "run_times": {"this_property": ["Our DFT code, r²SCAN single point with Bader charges (22 atoms, 210 k-points, spin-polarised): 56 s on 16 vCPUs (Intel Xeon)."]}}